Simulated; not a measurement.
{"formula": "CuC2N3", "space_group": "Cmcm", "property": "Seebeck coefficient against doping and temperature", "of": {"carriers": "electrons"}, "method": {"name": "Boltzmann equation at a constant relaxation time, on HSE06's bands with spin–orbit coupling, as our own script fitted them to its levels and r²SCAN's", "program": "The DFT code and BoltzTraP2 26.3.1", "known_error": "In our only tests with gaps over 1 eV in r²SCAN, on three oxides and TiCoSb, whose gaps reach 2.2 eV, it fell short of all 14 measured coefficients, typically by a third. Our checks add no k-points between the lines that a note describes, so a value can occasionally be off by several times what they show, above all where many bands cross near an edge, as in a supercell."}, "notes": ["Each mass is that of one parabolic band with as many electrons and the same conductivity or Seebeck coefficient.", "The values without an axis are for grains of all orientations side by side.", "While one sign of carrier conducts, the coefficient depends on how the relaxation time changes with energy, and not on its length. The second set of values has scattering in proportion to the density of states, which in doped crystals missed measurements by more, nearly always falling short, and sometimes had the wrong sign.", "Doping only moves the Fermi level in the static crystal's bands, which is crude at 10²¹ per cm³. Phonon drag and polarons are left out, and whether the crystal can be so doped or so heated isn't calculated.", "The remaining notes are on the crystal's structure and ground state.", "The gap in r²SCAN+rVV10 is typically 20 to 30% too narrow, by our tests."], "values": {"net_doping_per_cm3": [1e+18, 1e+19, 1e+20, 1e+21], "seebeck_coefficient_microvolt_per_K": {"300 K": [-454, -261, -99, -29], "600 K": [-548, -352, -169, -59], "900 K": [-606, -409, -220, -86]}, "seebeck_coefficient_with_scattering_by_density_of_states_microvolt_per_K": {"300 K": [-407, -215, -67, -5], "600 K": [-497, -301, -124, -16], "900 K": [-549, -352, -165, -31]}, "seebeck_coefficient_by_axis_microvolt_per_K": {"a": {"300 K": [-454, -260, -99, -27], "600 K": [-547, -351, -168, -54], "900 K": [-604, -406, -217, -80]}, "b": {"300 K": [-454, -260, -98, -29], "600 K": [-546, -349, -166, -54], "900 K": [-602, -404, -215, -77]}, "c": {"300 K": [-455, -261, -100, -30], "600 K": [-549, -353, -170, -61], "900 K": [-608, -411, -222, -90]}}, "conductivity_over_relaxation_time_1e18_per_ohm_m_s": {"300 K": [0.073, 0.73, 7.0, 60], "600 K": [0.07, 0.7, 6.9, 60], "900 K": [0.068, 0.68, 6.7, 60]}, "conductivity_over_relaxation_time_by_axis_1e18_per_ohm_m_s": {"a": {"300 K": [0.052, 0.52, 5.0, 41], "600 K": [0.05, 0.5, 4.8, 41], "900 K": [0.048, 0.48, 4.7, 40]}, "b": {"300 K": [0.032, 0.31, 3.0, 24], "600 K": [0.03, 0.3, 2.9, 24], "900 K": [0.028, 0.28, 2.8, 23]}, "c": {"300 K": [0.14, 1.4, 13, 120], "600 K": [0.13, 1.3, 13, 120], "900 K": [0.13, 1.3, 13, 120]}}, "fermi_level_above_the_conduction_band_bottom_eV": {"300 K": [-0.07, -0.01, 0.1, 0.42], "600 K": [-0.2, -0.08, 0.07, 0.41], "900 K": [-0.35, -0.17, 0.04, 0.4]}, "conductivity_mass_in_electron_masses": {"300 K": [0.38, 0.39, 0.4, 0.47], "600 K": [0.4, 0.4, 0.41, 0.47], "900 K": [0.41, 0.41, 0.42, 0.47]}, "seebeck_mass_in_electron_masses": {"300 K": [0.74, 0.74, 0.77, 0.98], "600 K": [0.77, 0.77, 0.78, 1.0], "900 K": [0.8, 0.8, 0.82, 1.0]}, "highest_power_factor_over_relaxation_time_1e10_W_per_m_K2_s": {"300 K": 7.1, "600 K": 21, "900 K": 44}, "doping_at_that_power_factor_per_cm3": {"300 K": 6e+19, "600 K": 1e+21, "900 K": 1e+21}, "seebeck_coefficient_at_that_power_factor_microvolt_per_K": {"300 K": -126, "600 K": -59, "900 K": -86}, "with_a_coefficient_of_at_least_100_microvolt_per_K": {"highest_power_factor_over_relaxation_time_1e10_W_per_m_K2_s": {"600 K": 20, "900 K": 42}, "doping_at_that_power_factor_per_cm3": {"600 K": 2e+20, "900 K": 7e+20}, "seebeck_coefficient_at_that_power_factor_microvolt_per_K": {"600 K": -126, "900 K": -100}}, "gap_of_these_bands_eV": 3.39}, "structure": {"cell": {"a": 3.37, "b": 5.791, "c": 15.611}, "sites": [["Cu", "4a", 0, 0, 0], ["C", "8f", 0, 0.1842, 0.1767], ["N", "4c", 0, 0.2846, 0.25], ["N", "8f", 0, 0.1197, 0.1059]], "relaxed_in": "r²SCAN+rVV10", "starting_structure": "a calculated one from the Materials Cloud three-dimensional crystals database, as copied in the data set Massive Atomic Diversity"}, "ground_state": {"method": "r²SCAN+rVV10", "program": "dft", "energy_above_hull_meV_per_atom": 346, "magnetic_order": "none"}, "notes_on_the_results": {"notes": ["The bands are r²SCAN's, corrected by a fit to HSE06's own levels at 53 k-points. Near the edges the fit misses a point that is left out of it by about 8 meV, on average.", "The bands have a gap of 3.39 eV, against a gap of 2.30 eV in r²SCAN with spin–orbit coupling.", "The sums count the calculated bands' states within 1.2 eV of the band edges, with BoltzTraP2's limit on the Fermi function's argument (fd._FD_XMAX) set to 60. For the second set, our script finds the mean squared velocity at each energy in bins of 0.005 meV, on up to eight randomly shifted k-meshes.", "BoltzTraP2 interpolated the bands from 2,061 k-points that symmetry leaves distinct, and misses further points near the edges by about 1 meV. The crystal's lattice planes lie up to 15.6 Å apart, so each k-point near a band edge was put on a line of 16 across the zone, at right angles to those planes. As a check, the sums were repeated with lines of half as many, and with a Fourier series that is smoother from one line to the next, each time with other random shifts. That changes the given tables of Seebeck coefficients and conductivities by 5% or less, with a coefficient's size taken as at least 86 μV/K and at most 500.", "The highest power factor is sought among the dopings of 10¹⁷ to 10²¹ per cm³ that give the coefficient the carriers' own sign, and leave the Fermi level within 0.5 eV of the gap. At 600 and 900 K it is still rising at one of those limits. At 600 and 900 K its coefficient is under 100 μV/K in size, so the carriers' own conduction of heat would leave a poor thermoelectric."]}, "run_times": {"this_property": ["r²SCAN single point, 2 runs (12 atoms): 7 s (288 k-points) and 9 s (60 k-points) on 4 vCPUs.", "r²SCAN single point with band energies, 2 runs (12 atoms, 60 k-points): 5 s (bands at 12 k-points) and 13 s (bands at 106 k-points) on 4 vCPUs (Intel Xeon 6975P-C).", "r²SCAN+SOC single point with band energies, 18 runs (12 atoms, 60 k-points): from 7 s (bands at 9 k-points) to 68 s (bands at 157 k-points) on 16 vCPUs, summing to 8.0 min.", "Gaussian-process model of a hybrid's correction to the bands, 3 runs: 2 s each on 4 vCPUs (AMD EPYC), summing to 6 s.", "HSE06+SOC single point with band energies, 2 runs (12 atoms, 30 k-points, light settings): 61 s (bands at 23 k-points) and 67 s (bands at 18 k-points) on 16 vCPUs (AMD EPYC).", "BoltzTraP2, band interpolation and Boltzmann transport, 3 runs (12 atoms, 8 bands): from 24 s (1,078 irreducible k-points) to 2.2 min (2,061 irreducible k-points) on 4 vCPUs (AMD EPYC), summing to 4.3 min.", "Together these used 3.0 vCPU-hours."]}}